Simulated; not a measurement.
{"formula": "CaBO2(OH)", "space_group": "P2_1/c", "property": "Seebeck coefficient against doping and temperature", "of": {"carriers": "electrons"}, "method": {"name": "Boltzmann equation at a constant relaxation time, on r²SCAN's bands with spin–orbit coupling", "program": "The DFT code and BoltzTraP2 26.3.1", "known_error": "In our only tests with gaps over 1 eV in r²SCAN, on three oxides and TiCoSb, whose gaps reach 2.2 eV, it fell short of all 14 measured coefficients, typically by a third. Our checks add no k-points between the lines that a note describes, so a value can occasionally be off by several times what they show, above all where many bands cross near an edge, as in a supercell."}, "notes": ["Each mass is that of one parabolic band with as many electrons and the same conductivity or Seebeck coefficient.", "The values without an axis are for grains of all orientations side by side. In so low a symmetry the axes are the conductivity's principal ones, which are found anew at each doping and temperature.", "While one sign of carrier conducts, the coefficient depends on how the relaxation time changes with energy, and not on its length. The second set of values has scattering in proportion to the density of states, which in doped crystals missed measurements by more, nearly always falling short, and sometimes had the wrong sign.", "The highest power factor is sought among the dopings of 10¹⁷ to 10²¹ per cm³ that give the coefficient the carriers' own sign, and leave the Fermi level within 0.5 eV of the gap.", "Doping only moves the Fermi level in the static crystal's bands, which is crude at 10²¹ per cm³. Phonon drag and polarons are left out, and whether the crystal can be so doped or so heated isn't calculated.", "The remaining notes are on the crystal's structure and ground state.", "The gap in r²SCAN is typically 20 to 30% too narrow, by our tests."], "caution": "The crystal's structure or ground state is in some doubt; see the notes after the results.", "structure": {"cell": {"a": 3.549, "b": 9.538, "c": 8.035, "beta": 110.96}, "sites": [["Ca", "4e", 0.0787, 0.0073, 0.2881], ["H", "4e", 0.2032, 0.7379, 0.6481], ["B", "4e", 0.2886, 0.2369, 0.0748], ["O", "4e", -0.0085, 0.1679, 0.9318], ["O", "4e", 0.3104, 0.1204, 0.5738], ["O", "4e", 0.4793, 0.6534, 0.2903]], "relaxed_in": "r²SCAN", "starting_structure": "a calculated one from the Materials Project"}, "values": {"net_doping_per_cm3": [1e+18, 1e+19, 1e+20, 1e+21], "seebeck_coefficient_microvolt_per_K": {"300 K": [-411, -220, -72, null], "600 K": [-501, -305, -130, null], "900 K": [-555, -358, -172, null]}, "seebeck_coefficient_with_scattering_by_density_of_states_microvolt_per_K": {"300 K": [-366, -179, -47, null], "600 K": [-454, -260, -93, null], "900 K": [-505, -309, -129, null]}, "seebeck_coefficient_by_axis_microvolt_per_K": {"best conducting": {"300 K": [-411, -220, -72, null], "600 K": [-502, -306, -130, null], "900 K": [-556, -359, -174, null]}, "second": {"300 K": [-411, -219, -71, null], "600 K": [-500, -304, -128, null], "900 K": [-553, -356, -171, null]}, "third": {"300 K": [null, null, -72, null], "600 K": [-501, -305, -130, null], "900 K": [-555, -358, -173, null]}}, "conductivity_over_relaxation_time_1e18_per_ohm_m_s": {"300 K": [0.053, 0.53, 5.1, null], "600 K": [0.052, 0.52, 5.0, null], "900 K": [0.051, 0.5, 4.9, null]}, "conductivity_over_relaxation_time_by_axis_1e18_per_ohm_m_s": {"best conducting": {"300 K": [0.065, 0.65, 6.3, null], "600 K": [0.064, 0.64, 6.3, null], "900 K": [0.063, 0.63, 6.1, null]}, "second": {"300 K": [0.049, 0.48, 4.7, null], "600 K": [0.047, 0.47, 4.6, null], "900 K": [0.046, 0.46, 4.4, null]}, "third": {"300 K": [null, null, 4.4, null], "600 K": [0.045, 0.44, 4.3, null], "900 K": [0.043, 0.43, 4.2, null]}}, "fermi_level_above_the_conduction_band_bottom_eV": {"300 K": [-0.06, 0.01, 0.14, null], "600 K": [-0.17, -0.05, 0.13, null], "900 K": [-0.31, -0.12, 0.1, null]}, "conductivity_mass_in_electron_masses": {"300 K": [0.53, 0.53, 0.55, null], "600 K": [0.54, 0.54, 0.56, null], "900 K": [0.56, 0.56, 0.57, null]}, "seebeck_mass_in_electron_masses": {"300 K": [0.53, 0.53, 0.53, null], "600 K": [0.53, 0.53, 0.54, null], "900 K": [0.54, 0.54, 0.54, null]}, "highest_power_factor_over_relaxation_time_1e10_W_per_m_K2_s": {"300 K": 3.1, "600 K": 8.5, "900 K": 15}, "doping_at_that_power_factor_per_cm3": {"300 K": 3e+19, "600 K": 1e+20, "900 K": 2e+20}, "seebeck_coefficient_at_that_power_factor_microvolt_per_K": {"300 K": -131, "600 K": -132, "900 K": -135}, "gap_of_these_bands_eV": 5.69}, "ground_state": {"method": "r²SCAN", "program": "dft", "energy_above_hull_meV_per_atom": 0, "magnetic_order": "none"}, "notes_on_the_results": {"notes": ["The bands have a gap of 5.69 eV, against a gap of 5.69 eV without spin–orbit coupling.", "Within 0.3 eV of their bottom, the conduction bands have minima at Γ (one valley).", "The sums count the calculated bands' states within 1.2 eV of the band edges, with BoltzTraP2's limit on the Fermi function's argument (fd._FD_XMAX) set to 60. For the second set, our script finds the mean squared velocity at each energy in bins of 0.005 meV, on up to eight randomly shifted k-meshes.", "BoltzTraP2 interpolated the bands from 683 k-points that symmetry leaves distinct, and misses further points near the edges by about 1 meV. The crystal's lattice planes lie up to 9.5 Å apart, so each k-point near a band edge was put on a line of 12 across the zone, at right angles to those planes. As a check, the sums were repeated with lines of half as many, and with a Fourier series that is smoother from one line to the next, each time with other random shifts. That changes the given tables of Seebeck coefficients and conductivities by 5% or less, with a coefficient's size taken as at least 86 μV/K and at most 500. Any that it changes by over 5%, or doesn't give, is null, as is an axis's coefficient wherever its conductivity is. So is any mass or power factor that rests on one, or itself changes by over 10%, or whose best doping isn't settled.", "A Seebeck coefficient is also null where the Fermi level would lie over 0.5 eV beyond the gap, which wasn't calculated.", "The remaining notes are on the crystal's structure and ground state.", "Learned potentials relaxed some other structures of this formula and put them higher, and DFT didn't calculate them, so one may still be lower."]}, "run_times": {"this_property": ["r²SCAN+SOC single point with band energies, 3 runs (24 atoms, 40 k-points): from 29 s (bands at 56 k-points) to 64 s (bands at 186 k-points) on 16 vCPUs (AMD EPYC), summing to 2.0 min.", "r²SCAN+SOC single point with band energies, 2 runs (24 atoms, 40 k-points): 90 s (bands at 217 k-points) and 91 s (bands at 218 k-points) on 16 vCPUs (Intel Xeon).", "BoltzTraP2, band interpolation and Boltzmann transport, 3 runs (24 atoms, 15 bands): from 34 s to 44 s (both of those: 683 irreducible k-points) on 4 vCPUs (AMD EPYC), summing to 2.0 min.", "BoltzTraP2, band interpolation and search for valleys (24 atoms, 15 bands, 254 irreducible k-points): 3 s on 4 vCPUs (AMD EPYC).", "Together these used 89 vCPU-minutes."]}}